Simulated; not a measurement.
{"formula": "Ca2Au4ZnAl3", "space_group": "P-4m2", "property": "Bader charges", "method": {"name": "r²SCAN, with Bader's analysis of the density", "program": "our DFT code", "known_error": "In our tests on over 100 crystals, our DFT code's and VASP's mean charges of an element differed by 0.01 e in the median, and by about 0.3 e at most, in perchlorates, where our DFT code's match a calculation with all the electrons."}, "notes": ["Sites are numbered by element in the order of the structure's list, and are given only where an element's atoms differ by 0.05 e or more.", "A Bader charge is not an oxidation state: in a salt it's usually smaller, and in an alloy it also counts how the atoms share the space.", "Our own script averages the atoms' charges, and gives any maximum of the density on a bond between two like atoms of a non-metal or metalloid to those atoms.", "Electrons between the atoms, as in an electride, count as an atom's unless the density has a maximum there.", "The values leave out spin–orbit coupling."], "structure": {"cell": {"a": 4.416, "c": 10.337}, "sites": [["Ca", "2g", 0, 0.5, 0.25], ["Au", "1a", 0, 0, 0], ["Au", "1b", 0.5, 0.5, 0], ["Au", "2g", 0, 0.5, 0.6323], ["Zn", "1c", 0.5, 0.5, 0.5], ["Al", "1d", 0, 0, 0.5], ["Al", "2g", 0, 0.5, 0.8728]], "relaxed_in": "r²SCAN", "starting_structure": "a calculated one from the Alexandria database"}, "values": {"mean_charges_e": {"Ca": 1.46, "Au": -2.03, "Zn": 0.28, "Al": 1.65}, "charges_of_unlike_sites_e": {"Au1": -1.81, "Au2": -1.81, "Au3": -2.26, "Al1": 1.52, "Al2": 1.71}, "mean_basin_volumes_Å3": {"Ca": 14.4, "Au": 32.3, "Zn": 15.6, "Al": 9.3}}, "ground_state": {"method": "r²SCAN", "program": "our DFT code", "energy_above_hull_meV_per_atom": 11, "magnetic_order": "none"}, "run_times": {"this_property": ["Our DFT code, r²SCAN single point with Bader charges (10 atoms, 432 k-points): 43 s on 4 vCPUs (AMD EPYC)."]}}